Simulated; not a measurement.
{"formula": "Co4Ni4Rh", "space_group": "I4/mmm", "property": "magnetic ground state among collinear orders", "method": {"name": "r²SCAN", "program": "dft", "known_error": "On metals of V to Ni other than oxides and halides in our tests, it told rightly whether a magnet has a net moment or is an antiferromagnet in 82 of 96, made strong magnets' net moments 14% too large on average, and gave moments to 13 of 22 that have no magnetic order. Its competing phases and elements may have used any of our builds. Put on one zero, their energies agreed within 0.13 meV per atom in nine of ten, but about one magnetic run in fifty ended in another state."}, "notes": ["The moments are spins alone, and a site's is that within a sphere whose radius is about 0.4 of its atom's shortest bond.", "Moments that are too large can reverse the polarisation's sign, as they do in iron.", "r²SCAN puts the magnetic metals Cr, Fe and Co too low in energy beside many of their compounds, so one that has been made can seem unstable, most of all where that element is among its competing phases.", "In our tests r²SCAN made most magnetic metals' net moments too large, a few by over half. A weak moment can be several times too large, and even a large one may not be real."], "caution": "Some of these results are doubtful; see the notes after them.", "values": {"magnetic_order": "ferromagnetic", "kind_of_order_is_decided_in_this_method": true, "net_moment_μB_per_formula_unit": 11.3, "magnetisation_T": 1.32, "site_moments_μB": {"Co": 2.04, "Ni": 0.78, "Rh": 0.87}, "spin_polarisation_at_fermi_level_percent": -71, "list_of_orders": [{"order": "parallel spins", "energy_meV_per_magnetic_atom": 0}, {"order": "spins opposed in none of the Ni–Ni pairs at 2.43 Å, half of the Co–Co pairs at 2.44 Å, none of the Co–Ni pairs at 2.46 Å and none of the Co–Co pairs at 2.56 Å (0.4 μB on Ni and 0.1 μB on Rh)", "energy_meV_per_magnetic_atom": 150}, {"order": "spins opposed in all of the Co–Co pairs at 2.44 Å and none at 2.56 Å (0.1 μB on Ni)", "energy_meV_per_magnetic_atom": 162}]}, "structure": {"cell": {"a": 7.465, "c": 3.572}, "sites": [["Co", "8h", 0.3288, 0.3288, 0], ["Ni", "8i", 0.3378, 0, 0], ["Rh", "2a", 0, 0, 0]], "relaxed_in": "r²SCAN", "starting_structure": "a calculated one from the Alexandria database"}, "ground_state": {"method": "r²SCAN", "program": "dft", "energy_above_hull_meV_per_atom": 28}, "notes_on_the_results": {"notes": ["By their coarse meshes of k-points, the list's energies can be several meV off.", "The polarisation is averaged over about 0.1 eV, and is negative since it favours the minority spin.", "This is the lowest state found from 13 collinear starts. The list's distances and energies, per Co or Ni atom, are from rougher runs with fewer k-points, on the structure relaxed from parallel spins. With the two compared states relaxed and with the full k-points, the best other state (spins opposed in all of the Co–Co pairs at 2.44 Å and none at 2.56 Å) lies 148 meV per Co or Ni atom higher. The list leaves out further states, from +165 up.", "The ground state leaves out spin–orbit coupling, which is strong on Rh, and can change or remove the moments, and with them the order and any gap."]}}